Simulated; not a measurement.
{"fragment": "SiH(CH3)3", "formula": "SiC3H10", "covered_by": "F*, 12 in the cell, or 11.6 a nm²", "face": "Ir(111)", "about": "Part of a network of reactions for the thermal atomic layer deposition of Ir on itself. The slab was cut from the crystal at rev-vdW-DF2's lattice (a = 3.859 Å), and is 11.1 Å thick, with its lowest 67% of atoms held. In rev-vdW-DF2's tests of this slab with Cl, CO and an adatom, a finer k-mesh than the energies' moved an energy of adsorption by up to 0.02 eV (1.0%), a wider cell (where the site was the same) by 0.05 eV (2.3%), and more held layers by 0.06 eV (2.9%), where the percentages are of those energies' mean size.", "method": "Plane-wave PAW DFT in our DFT code. rev-vdW-DF2 made the structures and vibrations, from starts that learned potentials proposed, and r²SCAN+rVV10, optB88-vdW and RPBE are single points on those structures. optB88-vdW is close kin to rev-vdW-DF2, so their agreement shows little. RPBE has no dispersion, so it binds large fragments too weakly, to the slab and to each other. A star marks what is adsorbed. Energies are electronic, with no zero-point energy unless they say so. PET-MAD ran with D3 dispersion. The slab is Ir96, with its lowest 64 atoms held, in a cell of 1.03 nm² by 30 Å, with a dipole correction. Its k-mesh is 2×2 shifted for structures and 3×3 shifted for energies, which are extrapolated from a Gaussian smearing of 0.2 eV. Each energy had a search for lower electronic states. rev-vdW-DF2's also tested for a magnet, and the other methods have spin only where it found one. In a bond or a structure the slab's atoms are marked (s) and the layer's (l), and z is from the slab's highest atom under the layer alone. Atoms count as bonded within 1.22 times the sum of their covalent radii plus 0.1 Å, and hollows of different stacking aren't told apart. Wavenumbers are with the slab held still, so by the reduced mass the stretch of a bond to one of its atoms is too low, by up to about half where that atom is much the lighter. The layer is held still too, so the stretch of a heavy atom's bond to one of its light atoms can be several times too low. The layer's copies are spectators, and whatever the equation names is added to them. Every structure has that same count, which stay whole on the slab but are arranged anew, and its energy is taken against the layer alone, as its own search arranged it, which needn't be the lowest way. What is added can squeeze the spectators into the rest of a small cell, which can cost more than on a wide face at this coverage. Only a metal atom that is added, bare or in a complex, may bond to spectators, and not if one of its ligands is their like. Any other bond to one counts as another species, and so as another step. Whether such a layer would form, or last at a process's temperature, isn't tested here.", "the_layer_alone_in_rev-vdW-DF2": {"copies_by_their_bonds": {"F to 1 Ir": 12}}, "known_errors": ["Against 9 binding energies of H, O and small molecules on Ru, Rh and Ir, derived from measurements, the mean absolute error was 0.33 eV (29% of the mean size) in rev-vdW-DF2, 0.49 (43%) in r²SCAN+rVV10, 0.33 (29%) in optB88-vdW and 0.29 (25%) in RPBE. In rev-vdW-DF2, all of them were too strong. RPBE's error is mostly that of NH₃ and two alkanes, which it binds too weakly or not at all. In rev-vdW-DF2, 7 differences between them of over 0.2 eV (0.61 on average) were 25% off, and 100% had the right sign. So rev-vdW-DF2 missed our pass mark (0.2 eV and 25%, with differences under 50% off and 85% right in sign). Trends between faces are barely tested. No measured case had a halogen, a precursor or a large ligand, or was on Mo or a compound.", "That check is of clean faces. Among spectators only two values were checked, water's binding among O on Ru and CO's barrier to burning among O on Rh (with 0.44 of a layer, against the measured 0.5), and the mean absolute error was 0.18 eV (20% of the mean size) in rev-vdW-DF2, 0.33 (37%) in r²SCAN+rVV10, 0.18 (21%) in optB88-vdW and 0.27 (30%) in RPBE. These are too few for a pass.", "A lower arrangement may exist. A fragment that is no step's reactant has seldom had such a start.", "Of 161 random states and tops on covered faces, a search twice as long from another seed found one lower by over 0.1 eV for 29 (18%), by 1.12 eV at most, and only a higher one for 25. It found one for 1 of the 2 that had none.", "In 14 random cases with no spin in the narrower cells, VASP's r²SCAN+rVV10 gave the saddles' heights over their two ends within 0.008 eV of this program's on average (1.0% of their mean size), and 0.04 eV at worst."], "search": "The learned potential PET-MAD relaxed 56 starts, and then 32 changes to the lowest. The starts brought the free molecule down onto the layer or into a hole in it, or took its poses from the clean face, so a lower form may lie behind a barrier. Another learned potential relaxed the lowest again. DFT relaxed 5 of the proposed structures.", "reaction": "SiH(CH3)3(g) → SiH(CH3)3*", "its_energy_eV": {"covered": {"rev-vdW-DF2": -2.27, "signs": "agree"}}, "in_rev-vdW-DF2": {"bonded": "H to 1 Ir", "bonds_to_the_slab_Å": {"H6–Ir(s)": [1.67]}, "own_bonds_Å": {"C1–Si5": 1.85, "Si5–H6": 1.74, "Si5–C7": 1.85, "Si5–C11": 1.85}, "bader_charge_e": 0.56, "bader_charges_e": {"C1": -0.76, "Si5": 2.68, "C7": -0.8, "C11": -0.81}, "work_function_eV": {"the_layer_alone": 8.29, "with_it": 6.54}, "wavenumbers_cm-1": "44 76 81 107 129 155 162 172 201 213 227 233 480 602 640 653 681 682 742 751 794 857 859 1226 1233 1243 1365 1383 1384 1393 1398 1415 1857 2919 2919 2924 2988 2988 3026 3029 3029 3071", "to_the_nearest_spectators_Å": ["H14–F(l) 2.13", "H9–F(l) 2.14", "H13–F(l) 2.63"], "structure_Å": "C1 0.00 0.00 4.23; H2 0.14 -0.24 5.30; H3 0.48 0.97 4.02; H4 -1.07 0.06 4.02; Si5 0.81 -1.39 3.32; H6 0.51 -0.86 1.69; C7 -0.06 -3.02 3.44; H8 -0.11 -3.28 4.51; H9 0.46 -3.84 2.94; H10 -1.10 -2.96 3.08; C11 2.66 -1.43 3.44; H12 2.91 -1.53 4.51; H13 3.12 -0.49 3.09; H14 3.11 -2.29 2.92; Ir(s) 0.62 -1.07 0.03; F(l) 4.64 -3.38 1.90; F(l) 0.60 -5.72 1.91; F(l) 4.65 1.29 1.90"}, "notes": ["So that value says nothing of the layer's effect, and isn't given."], "doubts": ["Some of these results are doubtful; see the notes after them."], "notes_on_the_results": {"doubts": ["In rev-vdW-DF2 1 of 5 starts of SiH(CH3)3* didn't stay as they were. The lowest of those became Si(CH3)3* + H*, 0.10 eV below the given state, which may be short-lived."]}, "run_times": ["a search for a fragment's layers with the learned potential PET-MAD (118 atoms): 2,085 s on 16 vCPUs (AMD EPYC).", "anneals by molecular dynamics, and relaxations with a learned potential, and not DFT (108 atoms): 127 s on one shared H100.", "relaxations with a learned potential, and not DFT, 2 runs (108 to 122 atoms): 1 to 3 s each on one shared H100.", "rev-vdW-DF2 relaxation of a slab in our DFT code, 9 runs (108 to 122 atoms): 71 to 1,002 s each on 16 vCPUs (AMD EPYC, Intel Xeon).", "rev-vdW-DF2 single point on a slab in our DFT code, with a search for lower electronic states, 4 runs (108 to 122 atoms): 86 to 1,017 s each on 16 vCPUs (AMD EPYC, Intel Xeon).", "a search for a fragment's poses with the learned potential PET-MAD (110 atoms): 873 s on 16 vCPUs (AMD EPYC).", "a search for a fragment's poses among spectators with the learned potential PET-MAD (122 atoms): 447 s on 16 vCPUs (Intel Xeon).", "r²SCAN+rVV10 single point on a slab in our DFT code, with a search for lower electronic states, 2 runs (108 to 122 atoms): 419 to 534 s each on 16 vCPUs (AMD EPYC, Intel Xeon).", "optB88-vdW single point on a slab in our DFT code, with a search for lower electronic states, 2 runs (108 to 122 atoms): 103 to 129 s each on 16 vCPUs (AMD EPYC).", "RPBE single point on a slab in our DFT code, with a search for lower electronic states, 2 runs (108 to 122 atoms): 83 to 121 s each on 16 vCPUs (AMD EPYC, Intel Xeon).", "rev-vdW-DF2 force constants of an adsorbate by finite differences in our DFT code, 3 runs (122 atoms): 816 to 1,619 s each on 16 vCPUs (AMD EPYC, Intel Xeon)."]}